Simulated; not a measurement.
{"formula": "TiVCr", "space_group": "Amm2", "property": "Bader charges", "method": {"name": "r²SCAN, with Bader's analysis of the density", "program": "our DFT code", "known_error": "In our tests on over 100 crystals, our DFT code's and VASP's mean charges of an element differed by 0.01 e in the median, and by about 0.3 e at most, in perchlorates, where our DFT code's match a calculation with all the electrons."}, "notes": ["Sites are numbered by element in the order of the structure's list, and are given only where an element's atoms differ by 0.05 e or more.", "A Bader charge is not an oxidation state: in a salt it's usually smaller, and in an alloy it also counts how the atoms share the space.", "Our own script averages the atoms' charges, and gives any maximum of the density on a bond between two like atoms of a non-metal or metalloid to those atoms.", "Electrons between the atoms, as in an electride, count as an atom's unless the density has a maximum there.", "The remaining notes are on the crystal's structure and ground state.", "r²SCAN puts the magnetic metals Cr, Fe and Co too low in energy beside many of their compounds, so one that has been made can seem unstable, most of all where that element is among its competing phases."], "caution": "The crystal's structure or ground state is in some doubt; see the notes after the results.", "structure": {"cell": {"a": 7.729, "b": 5.001, "c": 8.739}, "sites": [["Ti", "4c", 0.1927, 0, 0], ["Ti", "4c", 0.3162, 0, 0.3324], ["V", "2a", 0, 0, 0.4974], ["V", "2b", 0.5, 0, 0.836], ["V", "4d", 0, 0.2473, 0.2499], ["Cr", "4c", 0.256, 0, 0.6633], ["Cr", "4e", 0.5, 0.2443, 0.0802]], "relaxed_in": "r²SCAN", "starting_structure": "a guess, made by putting other elements into another crystal's structure, and relaxing or resizing it with learned potentials"}, "values": {"mean_charges_e": {"Ti": 1.16, "V": -0.28, "Cr": -0.88}, "charges_of_unlike_sites_e": {"V1": -0.33, "V2": -0.06, "V3": -0.35, "Cr1": -1.0, "Cr2": -0.76}, "mean_basin_volumes_Å3": {"Ti": 11.3, "V": 14.8, "Cr": 16.2}}, "ground_state": {"method": "r²SCAN", "program": "our DFT code", "energy_above_hull_meV_per_atom": 83, "magnetic_order": "antiferromagnetic", "kind_of_order_is_decided_in_this_method": false}, "notes_on_the_results": {"notes": ["The remaining notes are on the crystal's structure and ground state.", "The magnetic order is undecided, since the lowest states are too close to rank with confidence. DFT often gives a metal weak moments that the real one lacks, so this one's may not be real."]}, "run_times": {"this_property": ["Our DFT code, r²SCAN single point with Bader charges (24 atoms, 300 k-points, spin-polarised): 6.4 min on 16 vCPUs (Intel Xeon)."]}}